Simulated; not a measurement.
{"formula": "Zr2Cd", "space_group": "I4/mmm", "property": "optical response and colour of a metal", "method": {"name": "r²SCAN", "program": "dft", "known_error": "In our tests on 21 metals, its reflectance near 633 nm missed the measured one by 4 percentage points in the median, but by 19 to 28 in copper, TiN and AuAl₂, and in an earlier test by 38 in VN."}, "notes": ["The spectrum is that of independent particles, without local fields or spin–orbit coupling. The free electrons' damping isn't calculated, but taken as 0.1 eV. The transitions between bands are smeared by 0.1 eV, and their lifetimes, which would smooth peaks and dips, are left out.", "A reflectance is a flat surface's at normal incidence, and the colour is that of its mirror reflection in daylight. They and ε are means over polarisations. The film is free-standing and has that mean ε, and the sunlight is AM1.5G. The sphere is far smaller than the wavelength, and a value for a range is a mean over photon energy. The dip is the lowest clear local minimum from 390 to 750 nm, and its place is only rough.", "The lowest plasmon is taken as the first energy at which ε₁ rises through zero with an ε₂ under 2, or under 5 if that zero is sharp. The strongest peak of energy loss can lie far higher. Over 8 eV ε₁ often grazes zero, so the plasmon can be many eV wide, and another zero could have counted. Its energy hasn't been tested against measurement."], "structure": {"cell": {"a": 3.091, "c": 13.974}, "sites": [["Zr", "4e", 0, 0, 0.3313], ["Cd", "2a", 0, 0, 0]], "relaxed_in": "r²SCAN", "starting_structure": "a calculated one from the Materials Project"}, "values": {"unscreened_plasma_energy_of_free_electrons_eV": 4.15, "least_unscreened_plasma_energy_over_polarisations_eV": 3.89, "polarisation_of_plasmon_and_onset": "none, as they are those of the mean ε", "lowest_plasmon_eV": 13.39, "interband_onset_eV": null, "reflectance_percent": {"450 nm": 59, "550 nm": 54, "633 nm": 57, "650 nm": 58}, "permittivity_at_633_nm": {"ε1": -3.2, "ε2": 22}, "dip_in_reflectance": {"wavelength_nm": 520, "reflectance_percent": 53}, "interband_ε2": {"0.5 eV": 56, "0.75 eV": 49, "1 eV": 34, "1.25 eV": 32, "1.5 eV": 29, "2 eV": 21, "3 eV": 14, "5 eV": 7.0}, "plasmonic_quality_−ε1/ε2_at_633_nm": 0.14, "colour_CIELAB": {"L*": 79, "a*": 3, "b*": -2, "C*": 4}, "sunlight_absorbed_by_an_opaque_piece_percent": 40, "daylight_through_a_10_nm_film_percent": 23, "width_of_hyperbolic_range_eV": 0.0, "absorption_of_a_small_sphere_in_water_um2_per_um3": {"400 to 700 nm": 15, "700 to 1350 nm": 4.9}, "mean_interband_ε2_from_800_to_2500_nm": 39}, "ground_state": {"method": "r²SCAN", "program": "dft", "energy_above_hull_meV_per_atom": 0, "magnetic_order": "none"}, "notes_on_the_results": {"notes": ["The free electrons' plasma energy is 4.15 eV (4.3 across c and 3.9 along c). The mean ε₁ first rises through zero at 1.16 eV, but with an ε₂ of 32 that is too damped to count as a plasmon. The lowest zero that is sharp, or has little loss, is the plasmon at 13.39 eV.", "The mean ε₂ of the transitions between bands is already over 1 at 0.3 eV, the lowest energy that is looked at, so no onset is given. A clear window, in which it stays under 1 just above the plasmon, is looked for only where the plasmon lies under 5 eV.", "At 633 nm, by axis, ε is −0.24 + 19i across c and −9.1 + 28i along c. Depending on the polarisation, it reflects 54% across c and 65% along c, a contrast of 12 points by the unrounded values.", "Between 0.5 and 5 eV, a small sphere of it in water absorbs with its most prominent peak at 3.12 eV, where its cross-section for each volume is 29 μm² per μm³ and ε is −2.3 + 6.4i. By 5 eV that cross-section has risen further, to 72. The sphere's plasmon needs ε₁ near −3.5 and a small ε₂.", "From 1.98 eV to 2.62 eV, ε₁ is negative for one polarisation and positive for another, and that is the widest of several such stretches. But to count as hyperbolic it has to be larger in size than ε₂ in both, and no such range is 0.05 eV wide. Within that stretch it comes nearest at 2.44 eV, where ε is 4.0 + 20i across c and −7.4 + 17i along c."]}, "run_times": {"this_property": ["r²SCAN single point with independent-particle optics (3 atoms, 1,125 k-points, 30 empty bands): 67 s on 4 vCPUs (AMD EPYC)."]}}